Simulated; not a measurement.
{"formula": "Ba3Al3As5", "space_group": "R-3c", "property": "effective masses", "method": {"name": "r²SCAN+rVV10 without spin–orbit coupling or phonons, as the bare bands' conductivity masses, averaged over each edge's carriers at 300 K", "program": "The DFT code and BoltzTraP2 26.3.1"}, "notes": ["A carrier's mass is the harmonic mean over directions.", "The distance to the next band is the least at one k-point, among the states within 0.1 eV of the edge.", "Coordinates of k are in the reciprocal axes of the conventional cell.", "The remaining notes are on the crystal's structure and ground state.", "The gap in r²SCAN+rVV10 is typically 20 to 30% too narrow, by our tests."], "caution": "Some of these results are doubtful; see the notes after them.", "values": {"electron_mass_mₑ": 3.9, "electron_masses_by_direction_mₑ": {"in the ab plane": 4.9, "along c": 2.7}, "electron_density_of_states_mass_mₑ": 5.4, "effective_density_of_conduction_states_at_300_K_per_cm3": 3.2e+20, "conduction_bottom_at": "Γ", "distance_to_the_next_conduction_band_eV": 0.0, "hole_mass_mₑ": 1.6, "hole_masses_by_direction_mₑ": {"in the ab plane": 1.4, "along c": 2.2}, "hole_density_of_states_mass_mₑ": 2.9, "effective_density_of_valence_states_at_300_K_per_cm3": 1.3e+20, "valence_top_at": "zone-boundary point k = (0, 0.5, 1)", "distance_to_the_next_valence_band_eV": 0.0}, "structure": {"cell": {"a": 14.969, "c": 29.713}, "sites": [["Ba", "6a", 0, 0, 0.25], ["Ba", "12c", 0, 0, 0.1017], ["Ba", "36f", 0.0243, 0.472, 0.3272], ["Al", "18e", 0.271, 0, 0.25], ["Al", "36f", 0.0315, 0.4767, 0.0489], ["As", "18e", 0.6306, 0, 0.25], ["As", "36f", 0.0393, 0.2237, 0.9313], ["As", "36f", 0.0633, 0.1988, 0.3117]], "relaxed_in": "r²SCAN+rVV10", "starting_structure": "a measured one from the Crystallography Open Database"}, "ground_state": {"method": "r²SCAN+rVV10", "program": "dft", "energy_above_hull_meV_per_atom": 0, "magnetic_order": "none"}, "notes_on_the_results": {"notes": ["Two bands meet at the conduction bottom, to within 5 meV."], "on_the_method": {"known_error": "We have no test on bands as narrow as its electrons', whose masses depend strongly on the functional, and whose real carriers often hop as small polarons, while in our tests the holes' masses of nine semiconductors were 13% off HSE06's."}}, "run_times": {"this_property": ["r²SCAN+rVV10 single point with band energies, 5 runs (66 atoms, 9 k-points): from 36 s (bands at 10 k-points) to 13 min (bands at 320 k-points) on 16 vCPUs (AMD EPYC), summing to 37 min.", "BoltzTraP2, band interpolation and Boltzmann transport (66 atoms, 19 bands, 293 irreducible k-points): 3 s on 4 vCPUs (AMD EPYC).", "Together these used 9.8 vCPU-hours."]}}